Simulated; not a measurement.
{"formula": "AgBiMo4O14", "space_group": "I4", "property": "vacancy", "of": {"defect": "Mo vacancy", "charge": 0}, "method": {"name": "r²SCAN supercell, relaxed in a fixed cell", "program": "dft", "known_error": "In 25 pure metals the vacancy's energy was 0.3 eV from the measured one on average and up to 1.1 eV off, and five vacancies other than O's in compounds with a gap were 0.2 to 1.1 eV too low; no alloy or metallic compound was checked, and of magnetic compounds only two oxides, whose O vacancies were 0.3 and 0.9 eV too high."}, "notes": ["Only the neutral defect was calculated, though in a crystal with a gap a charged one may cost less.", "The values leave out spin–orbit coupling.", "The remaining notes are on the crystal's structure and ground state.", "r²SCAN puts Cu's and Ag's filled d levels too high, so such a compound's gap is typically 0.8 to 1.5 eV too narrow, and can close.", "With spin–orbit coupling a gap in r²SCAN is usually too narrow, so it needn't be nearer the real one than the gap without."], "structure": {"cell": {"a": 8.939, "c": 8.26}, "sites": [["Ag", "2a", 0, 0, 0.0025], ["Bi", "2a", 0, 0, 0.4089], ["Mo", "8c", 0.1226, 0.3333, 0.7178], ["O", "4b", 0, 0.5, 0.1828], ["O", "8c", 0.0656, 0.2449, 0.8917], ["O", "8c", 0.1039, 0.2095, 0.5556], ["O", "8c", 0.1097, 0.8091, 0.2365]], "relaxed_in": "r²SCAN", "starting_structure": "a calculated one from the Open Quantum Materials Database"}, "values": {"formation_energy_with_its_atom_put_in_its_element_eV": null, "element_as": null, "change_of_net_moment_muB": null}, "ground_state": {"method": "r²SCAN", "program": "dft", "energy_above_hull_meV_per_atom": 45, "magnetic_order": "none"}, "notes_on_the_results": {"notes": ["Its energy isn't settled. Of the 39 atoms over 5.2 Å away, it moves 4 by more than the 0.5 Å that is allowed. The largest such move is O's 0.67 Å, so the supercell may be too small for it, or the crystal unstable. In a supercell of 80 atoms that repeats every 12.2 Å, the calculation gave 10.18 eV for the vacancy, against bcc Mo (space group Im-3m). The vacancy is set against the supercell relaxed without it, which lies 0.04 eV under the undistorted crystal. A lone vacancy's energy in this crystal may be very different, so nothing here counts as a value. A learned potential (PET-OMat) gave DFT its first guess. Ten further starting structures for DFT had a new bond or two between the vacancy's anions, or one anion moved into the empty site. One of the first kind gave the lowest form. Its lead over the other forms may include the crystal's own gain."]}, "run_times": {"this_property": ["The learned potential PET-OMat, relaxations of a supercell with a vacancy (79 atoms, 1 defect position): 4.5 min on 16 vCPUs (AMD EPYC).", "r²SCAN relaxation in a fixed cell, 15 runs (2×2×2 k-mesh): from 78 s (80 atoms, 11 steps) to 5.6 min (79 atoms, 46 steps) on 16 vCPUs (AMD EPYC), summing to 47 min.", "r²SCAN single point, 31 runs: from 36 s (79 atoms, 2×2×2 k-mesh) to 3.1 min (79 atoms, 2×2×2 k-mesh, spin-polarised) on 16 vCPUs (AMD EPYC), summing to 35 min.", "r²SCAN single point, 2 runs (20 atoms): 13 s (32 k-points) and 15 s (4×4×4 k-mesh) on 4 vCPUs (AMD EPYC).", "Together these used 23 vCPU-hours.", "Its runs, timed or not, include those on the perfect crystal, but not any shared ones behind its element's energy."]}}